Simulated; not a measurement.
{"formula": "K2AuH3", "space_group": "C2/c", "property": "refractive index and optical absorption", "method": {"name": "r²SCAN by independent particles, moved to HSE06's gap, without excitons, local fields, phonons or spin–orbit coupling", "program": "dft", "known_error": "In our tests on 54 crystals with direct gaps over 1.2 eV, it missed the refractive index measured below the gap by 3% on average, while Abbe numbers were about a quarter too high, and absorption near the edge was often only half the measured."}, "notes": ["If p, d or f levels of Au form a band edge, spin–orbit coupling mixes them, which can brighten a weak or forbidden transition, though not one that parity forbids, and can shrink the spread between polarisations.", "The onsets share the error of HSE06's gap. In our tests on 150 semiconductors to which it gave 1 to 4 eV, HSE06 missed the measured gap by 0.3 eV on average, and was up to about 1 eV too narrow in ionic ones.", "Coordinates of k are in the reciprocal axes of the conventional cell.", "The remaining notes are on the crystal's structure and ground state.", "The gap in r²SCAN is typically 20 to 30% too narrow, by our tests."], "caution": "Some of these results are doubtful; see the notes after them.", "structure": {"cell": {"a": 10.825, "b": 6.853, "c": 7.443, "beta": 119.96}, "sites": [["K", "8f", 0.1636, 0.1706, 0.1851], ["Au", "4e", 0, 0.5586, 0.25], ["H", "4e", 0, 0.8403, 0.25], ["H", "8f", 0.166, 0.4922, 0.9356]], "relaxed_in": "r²SCAN", "starting_structure": "a calculated one from the Alexandria database"}, "values": {"refractive_index_at_long_wavelengths": 1.95, "electronic_permittivity": 3.82, "refractive_index_at_589_nm": 2.12, "refractive_index_at_589_nm_by_polarisation": {"nearly perpendicular to the bc plane": 1.96, "at 5° from c": 2.11, "along b": 2.28}, "birefringence_at_long_wavelengths": 0.188, "birefringence_at_589_nm": 0.324, "abbe_number": null, "onset_of_direct_absorption_at_1_per_μm_eV": 1.85, "onset_above_band_gap_eV": 0.04, "onset_of_direct_absorption_at_10_per_μm_eV": 3.1, "direct_absorption_at_589_nm_per_μm": 1.5, "efficiency_of_an_ideal_solar_cell_0.5_μm_thick_by_direct_absorption_percent": 22.5}, "ground_state": {"method": "r²SCAN", "program": "dft", "energy_above_hull_meV_per_atom": 36, "magnetic_order": "none"}, "notes_on_the_results": {"notes": ["Every transition is moved up by 0.43 eV, which makes the least direct gap 1.84 eV, as in HSE06. The band gap in HSE06 is 1.81 eV, and without phonons nothing is absorbed between the two.", "The transition across r²SCAN's least direct gap, at the zone-boundary point k = (1, 0, 0), is weak: its Kane energy 2|p|²/m is 0.75 eV, as a mean over polarisations. The first transition at that point whose mean Kane energy is 1 eV or more lies 1.99 eV higher.", "Some polarisation reaches 1 per μm at 1.84 eV, and at 2.99 eV all of them do, a spread of 1.15 eV. The first polarisation lies at 9° from c and the last perpendicular to the bc plane, 81° apart.", "Up to 9 eV, the mean ε₂, smoothed by 0.1 eV, has peaks of 3.7 at 4.6 eV and 3.2 at 6.2 eV.", "Light of 589 nm lies above the direct gap, so the index there is the real part of a complex one, which we haven't tested and which can change fast with the wavelength. The mean index rises by 0.0699 from 656 to 486 nm, for an Abbe number of 16.0, which doesn't count, since the crystal absorbs at or near those wavelengths.", "Sunlight (AM1.5G) offers 19.3 mA/cm² above the band gap of 1.81 eV, of which a film 500 nm thick on a mirror, with no reflection at its front, absorbs 16.2. With only the radiative loss of a perfect absorber with that gap, a film's efficiency would be 22.5%."]}, "run_times": {"this_property": ["HSE06 single point with band energies (12 atoms, 60 k-points, bands at 6 k-points): 10 s on 16 vCPUs (AMD EPYC).", "r²SCAN single point with independent-particle optics (12 atoms, 72 k-points, 36-point k-mesh for the optics, 87 bands, k·p interpolation between the k-points): 28 s on 4 vCPUs (AMD EPYC).", "r²SCAN single point with independent-particle optics (12 atoms, 72 k-points, 1 k-point for the optics, 18 empty bands): 9 s on 4 vCPUs (AMD EPYC).", "Together these used 5.1 vCPU-minutes."]}}